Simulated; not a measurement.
{"formula": "SbP3O9", "space_group": "C222_1", "property": "second-order optical susceptibility", "method": {"name": "r²SCAN perturbation theory to third order, for the electrons at low frequency with the ions held", "program": "The DFT code, with our own scripts for the figures over directions", "known_error": "In our tests on 17 crystals with gaps over 1.5 eV in r²SCAN, a main entry was typically 15% from the one measured with infrared light and at worst 3 times it, in NaNO₂, and small entries were far rougher."}, "notes": ["The response has local fields but no excitons, and keeps r²SCAN's own gap, which is about 5.4 eV on its k-mesh, though a mesh can miss the band edges.", "d is half of χ⁽²⁾, in Voigt's notation with x, y and z along a, b and c. Symmetry, and Kleinman's at low frequency, gives the entries that aren't listed, and all change sign in the inverted crystal.", "A powder's d is Kurtz and Perry's root mean square over orientations, which ignores phase matching. The largest d is a size, without its sign.", "Miller's ratio is the powder's d over the cube of the mean linear susceptibility.", "The values leave out spin–orbit coupling.", "The remaining notes are on the crystal's structure and ground state.", "The gap in r²SCAN is typically 20 to 30% too narrow, by our tests.", "With spin–orbit coupling a gap in r²SCAN is usually too narrow, so it needn't be nearer the real one than the gap without."], "values": {"powder_d_pm_per_V": 0.34, "largest_d_with_pump_and_harmonic_polarised_alike_pm_per_V": 0.47, "light_polarised_for_that_d": "at θ = 55° from z and φ = 45° from x", "d_pm_per_V": {"d14": -0.4}, "refractive_indices_for_light_polarised": {"along a": 1.714, "along b": 1.738, "along c": 1.741}, "miller_ratio_pm_per_V": 0.043}, "structure": {"cell": {"a": 8.684, "b": 11.261, "c": 7.062}, "sites": [["Sb", "4a", 0.1589, 0, 0], ["P", "4a", 0.7316, 0, 0], ["P", "8c", 0.0174, 0.325, 0.4577], ["O", "4b", 0, 0.3778, 0.25], ["O", "8c", 0.0056, 0.1964, 0.0303], ["O", "8c", 0.119, 0.3942, 0.94], ["O", "8c", 0.1674, 0.3747, 0.5334], ["O", "8c", 0.1819, 0.0279, 0.6777]], "relaxed_in": "r²SCAN", "starting_structure": "a guess, made by putting other elements into another crystal's structure, and relaxing or resizing it with learned potentials"}, "ground_state": {"method": "r²SCAN", "program": "dft", "energy_above_hull_meV_per_atom": 9, "magnetic_order": "none"}, "notes_on_the_results": {"notes": ["The remaining notes are on the crystal's structure and ground state.", "An estimate puts this formula's other structure higher. It rests on a stored DFT result in the DFT code's r²SCAN+rVV10, shifted by a fit to the scale of the DFT code's r²SCAN. Only the shift depends on a structure that a learned potential relaxed."]}, "run_times": {"this_property": ["r²SCAN DFPT Raman tensors and χ⁽²⁾ with their ground state (26 atoms, 3×3×3 k-mesh, further k-points of its own for the field's response): 1.7 min on 16 vCPUs (Intel Xeon)."]}}